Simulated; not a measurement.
{"property": "core-level binding energies and their shifts (XPS)", "surface": "bare C54-TiSi₂(001)", "species": "Ta(NtBu)(NEt2)3 ((tert-butylimido)tris(diethylamido)tantalum), adsorbed whole. 2 of its N are each bonded to 1 Ti of the surface; its Ta is bonded to 2 Si of the surface; 1 of its H is bonded to 1 Ti of the surface; 1 of its C is bonded to 1 Ti of the surface. Within the slab 3 Si–Si and 4 Si–Ti bonds opened and 3 Si–Ti and 4 Si–Si bonds formed.", "structure_from": "r²SCAN+rVV10 in our DFT code relaxed it, after a search with a learned potential. It's the lowest structure found in which the adsorbate stays whole, but the search also met a lower product of a reaction. In that functional it lies at -2.60 eV from the clean slab and the free adsorbate.", "series": ["Core levels after adsorption of compounds of Ta on bare C54-TiSi₂(001), changing the ligands"], "slab": "The slab was cut from the bulk crystal, with 4 atomic layers. The lowest 2 are held at the bulk's places. Here its cell has 32 Ti, 64 Si, Ta, 16 C, 4 N and 39 H in all, on 1.57 nm², which makes 0.64 of the added species per nm². This four-layer slab takes a slight (2×1) distortion, which is calculated and not a measured one. The clean face is metastable, as a rearranged form of a slab of 96 atoms lies about 1.1 eV lower in r²SCAN+rVV10.", "definition": "A binding energy is the energy that takes one electron out of that atom's core shell, with the other electrons relaxed and the nuclei held, as in the main line of an X-ray photoelectron spectrum (XPS). It counts from the Fermi level. For a shift from a gas, the clean face's work function is added. A shift is this line less the other, so that a positive one is a higher binding energy. Its initial-state part is the change in the depth of the shell's Kohn–Sham level without a hole, and its final-state part is the rest, which is negative where the hole is better screened. Satellites, multiplets and vibrations are left out.", "method": "Plane-wave PAW DFT in VASP 6.6.1, in r²SCAN, RPBE and PBEsol, all on that one structure, with a cutoff of 450 eV, real-space projectors, Gaussian smearing of 0.15 eV, a Γ-centred 3×3 mesh, and the Coulomb kernel cut off across the vacuum. The PAW files are Ti_sv, Si_GW, Ta_pv, C, N_GW and H. Each energy is the difference of two self-consistent total energies, with and without the hole (ΔSCF). The hole is spherical and has no spin, and the rest of the core is frozen. The runs have no spin. The electron goes to the Fermi level. Our own classical correction, for a charge and its mirror image with the calculated dipole, takes out the repulsion of the hole's periodic images. Charges are Bader's, from critic2, and count the hole's own. They're only a rough guide to a shift, since a hole makes its atom's basin swell, and the border between two atoms of one element moves easily. So a species' gain of Bader electrons overstates what the hole draws from the slab, most of all where its atom is bonded to the surface. A bond here is a distance within about 0.4 Å of the sum of two covalent radii.", "scale": "The calculation gives only differences, so each functional is made to match one measured line of each element, which no shift depends on: Ta 4f7/2 at 21.6 eV from the Fermi level in tantalum (as given by the X-Ray Data Booklet); N 1s at 405.52 eV in NH3 gas (as given by Jana and Herbert, 2023); C 1s at 290.84 eV in CH4 gas (as given by Wang and Chong, 2025); Ti 2p3/2 at 453.8 eV from the Fermi level in titanium (as given by the X-Ray Data Booklet); Si 2p3/2 at 107.1 eV in SiH4 gas (our estimate from the 107.3 eV that Ozaki et al., 2016 give for Si 2p, which we take for the doublet's centre).", "known_errors": "Our lab check was on faces of metals, clean and with atoms or small molecules. r²SCAN missed 19 measured shifts of the substrate's own top atoms by 0.07 eV on average, or 20% of their mean size (RPBE by 0.06 eV and PBEsol by 0.06 eV), and by 0.1 at most, and had the right sign in 15 of the 15 of 0.2 eV or more. It missed 34 binding energies by 0.20 eV on average, or 0.05% (RPBE by 0.26 eV and PBEsol by 0.27 eV), and by 0.7 at most. In a change of those from one species or surface to another it missed by 0.29 eV, or 23% of the changes' mean size. That met our own marks. It had no case like this one, with such a species on this sort of substrate, so these values' errors may be larger. A transition metal's own line in a compound is less sure: r²SCAN missed 6 measured shifts of Ti, Cr, Fe and Co between gases by 0.45 eV on average, or 18% (HSE06 by 0.30 eV). The scale of Ta and Ti is set in a metallic crystal, and carries over to other materials less well. On such scales r²SCAN's binding energies of gases were off from measurements by -0.1 to +0.1 eV for Sn, -1.2 to -0.3 eV for Ti, -1.1 to -0.3 eV for Cr, +0.3 to +0.4 eV for Fe and +0.2 to +0.9 eV for Co (at most 0.3%), and no other element was tested. A distance between such a line and another element's has that error too, and shifts between like compounds should be surer. On the molecules by which we chose the PAW files, r²SCAN's shifts differed on average from those of all-electron PySCF, whose whole core relaxes, by 0.19 eV for Ta (6%; 3 molecules; 0.07 eV in the final-state part alone), 0.04 eV for N (1%; 8 molecules; 0.02 eV in the final-state part alone), 0.05 eV for C (1%; 10 molecules; 0.03 eV in the final-state part alone), 0.09 eV for Ti (3%; 3 molecules; 0.10 eV in the final-state part alone) and 0.18 eV for Si (7%; 6 molecules; 0.11 eV in the final-state part alone). In tests on Al, Cu or Ru, a line moved by 0.02 eV on average and 0.07 at most with the holes twice as far apart, at the same coverage (6 holes, in PBEsol); by 0.01 eV on average and 0.02 at most with a finer k-mesh (6 holes, in PBEsol); by 0.04 eV on average and 0.14 at most with a cutoff of 600 eV and exact projectors (6 holes, in r²SCAN). At the top of a tall species the holes' distance moved one by 0.11 eV. No thicker slab of a metal was tested. No shift of a surface species from a free molecule was checked against measurements, and such a one also has the error of the face's vacuum level. The lines are for this coverage, and include the field of the species in the other cells. In three PBEsol tests outside metals, a quarter of the coverage moved a line by 0.14 to 0.37 eV, or 14 to 27% of the species' change to the vacuum level. A line also depends on its structure: bonds 0.02 Å shorter moved one molecule's Hf 4f by 0.22 eV.", "doubts_on_the_structure": ["It counts as whole, but has 1 Ta–N bond stretched by over 18%, and so has gone part of the way to a reaction."], "substrate": {"about": "Its own lines are of a hole in a supercell of 108 atoms of the bulk crystal, at the slab's calculated lattice. The scales' crystals have lattices of their own, so even a pure metal's line can differ a little from the one that sets its scale.", "binding_energy_eV": {"Ti 2p3/2": {"r²SCAN": 453.35, "RPBE": 453.39, "PBEsol": 453.36}, "Si 2p3/2": {"r²SCAN": 98.97, "RPBE": 99.08, "PBEsol": 99.16}}, "clean_face's_work_function_eV": {"r²SCAN": 3.76, "RPBE": 3.66, "PBEsol": 3.84}, "work_function_with_the_species_in_r²SCAN_eV": 3.08}, "lines": [{"line": "Ta 4f7/2", "atom": "Ta1", "which_is": "Ta in Ta(NtBu)(NEt2)3, bonded to 4 N, and to 2 Si of the surface", "atoms_like_it_with_itself": 1, "bond_lengths_ang": {"N": [1.79, 2.04, 2.29, 2.4], "surface Si": [2.78, 2.89]}, "height_over_the_clean_face's_outermost_heavy_atom_ang": 2.4, "binding_energy_eV": {"r²SCAN": 23.93, "RPBE": 23.7, "PBEsol": 23.63}, "shifts": [{"from": "free Ta(NtBu)(NEt2)3's Ta bonded to 4 N", "eV": {"r²SCAN": -1.14, "RPBE": -1.12, "PBEsol": -0.98}, "initial-state_part_in_r²SCAN_eV": 1.26, "final-state_part_in_r²SCAN_eV": -2.4}], "in_r²SCAN": {"bader_charge_without_and_with_the_hole_e": [2.17, 1.72], "species'_gain_of_bader_electrons_with_the_hole": 1.08, "correction_for_the_hole's_images_already_included_eV": 0.0}}, {"line": "N 1s", "atom": "N2", "which_is": "N in Ta(NtBu)(NEt2)3, bonded to 2 C and Ta, and to Ti of the surface", "atoms_like_it_with_itself": 2, "bond_lengths_ang": {"C": [1.49, 1.49], "Ta": [2.4], "surface Ti": [2.09]}, "height_over_the_clean_face's_outermost_heavy_atom_ang": 2.3, "binding_energy_eV": {"r²SCAN": 398.15, "RPBE": 398.15, "PBEsol": 398.32}, "shifts": [{"from": "free Ta(NtBu)(NEt2)3's N bonded to 2 C and Ta", "eV": {"r²SCAN": -0.91, "RPBE": -0.94, "PBEsol": -0.82}, "initial-state_part_in_r²SCAN_eV": 1.11, "final-state_part_in_r²SCAN_eV": -2.02}], "in_r²SCAN": {"bader_charge_without_and_with_the_hole_e": [-1.28, -1.2], "species'_gain_of_bader_electrons_with_the_hole": 0.63, "range_of_the_like_atoms'_initial-state_shifts_from_this_one_eV": [0.0, 0.1], "correction_for_the_hole's_images_already_included_eV": -0.01}}, {"line": "C 1s", "atom": "C3", "which_is": "C in Ta(NtBu)(NEt2)3, bonded to 3 H and C, and to Ti of the surface", "atoms_like_it_with_itself": 1, "bond_lengths_ang": {"H": [1.09, 1.1, 1.11], "C": [1.54], "surface Ti": [2.69]}, "height_over_the_clean_face's_outermost_heavy_atom_ang": 2.7, "binding_energy_eV": {"r²SCAN": 285.08, "RPBE": 285.05, "PBEsol": 285.05}, "shifts": [{"from": "free Ta(NtBu)(NEt2)3's C bonded to 3 H and C (the one at 289.68 eV in r²SCAN, 1.53 Å from its heavy neighbour)", "eV": {"r²SCAN": -0.84, "RPBE": -0.93, "PBEsol": -0.84}, "initial-state_part_in_r²SCAN_eV": 1.36, "final-state_part_in_r²SCAN_eV": -2.2}], "in_r²SCAN": {"bader_charge_without_and_with_the_hole_e": [-0.1, -1.13], "species'_gain_of_bader_electrons_with_the_hole": 0.49, "correction_for_the_hole's_images_already_included_eV": -0.02}}, {"line": "N 1s", "atom": "N4", "which_is": "N in Ta(NtBu)(NEt2)3, bonded to C and Ta", "atoms_like_it_with_itself": 1, "bond_lengths_ang": {"C": [1.44], "Ta": [1.79]}, "height_over_the_clean_face's_outermost_heavy_atom_ang": 3.2, "binding_energy_eV": {"r²SCAN": 396.86, "RPBE": 396.89, "PBEsol": 397.12}, "shifts": [{"from": "free Ta(NtBu)(NEt2)3's N bonded to C and Ta", "eV": {"r²SCAN": -0.94, "RPBE": -0.93, "PBEsol": -0.82}, "initial-state_part_in_r²SCAN_eV": 1.04, "final-state_part_in_r²SCAN_eV": -1.98}], "in_r²SCAN": {"bader_charge_without_and_with_the_hole_e": [-1.22, -1.14], "species'_gain_of_bader_electrons_with_the_hole": 0.76, "correction_for_the_hole's_images_already_included_eV": -0.01}}, {"line": "N 1s", "atom": "N5", "which_is": "N in Ta(NtBu)(NEt2)3, bonded to 2 C and Ta", "atoms_like_it_with_itself": 1, "bond_lengths_ang": {"C": [1.47, 1.47], "Ta": [2.04]}, "height_over_the_clean_face's_outermost_heavy_atom_ang": 4.1, "doubt": "The hole draws much of an electron from the slab, although it lies over 4 Å above the surface. That state may be weak in a spectrum, whose main line would then lie higher.", "binding_energy_eV": {"r²SCAN": 397.97, "RPBE": 397.98, "PBEsol": 398.16}, "shifts": [{"from": "free Ta(NtBu)(NEt2)3's N bonded to 2 C and Ta", "eV": {"r²SCAN": -1.08, "RPBE": -1.1, "PBEsol": -0.98}, "initial-state_part_in_r²SCAN_eV": 0.88, "final-state_part_in_r²SCAN_eV": -1.96}], "in_r²SCAN": {"bader_charge_without_and_with_the_hole_e": [-1.2, -1.16], "species'_gain_of_bader_electrons_with_the_hole": 0.75, "correction_for_the_hole's_images_already_included_eV": -0.04}}, {"line": "C 1s", "atom": "C6", "which_is": "C in Ta(NtBu)(NEt2)3, bonded to 2 H, N and C", "atoms_like_it_with_itself": 6, "bond_lengths_ang": {"H": [1.09, 1.1], "N": [1.49], "C": [1.53]}, "height_over_the_clean_face's_outermost_heavy_atom_ang": 3.0, "binding_energy_eV": {"r²SCAN": 285.61, "RPBE": 285.57, "PBEsol": 285.59}, "shifts": [{"from": "free Ta(NtBu)(NEt2)3's C bonded to 2 H, N and C (the mean of 6 such atoms, at 290.82 eV in r²SCAN, which lie from 290.63 to 291.03)", "eV": {"r²SCAN": -1.45, "RPBE": -1.5, "PBEsol": -1.41}, "initial-state_part_in_r²SCAN_eV": 0.4, "final-state_part_in_r²SCAN_eV": -1.85}], "in_r²SCAN": {"bader_charge_without_and_with_the_hole_e": [0.34, -0.76], "species'_gain_of_bader_electrons_with_the_hole": 0.55, "range_of_the_like_atoms'_initial-state_shifts_from_this_one_eV": [-0.04, 0.2], "correction_for_the_hole's_images_already_included_eV": -0.02}}, {"line": "C 1s", "atom": "C7", "which_is": "C in Ta(NtBu)(NEt2)3, bonded to N and 3 C", "atoms_like_it_with_itself": 1, "bond_lengths_ang": {"N": [1.44], "C": [1.54, 1.54, 1.54]}, "height_over_the_clean_face's_outermost_heavy_atom_ang": 3.7, "binding_energy_eV": {"r²SCAN": 286.56, "RPBE": 286.53, "PBEsol": 286.62}, "shifts": [{"from": "free Ta(NtBu)(NEt2)3's C bonded to N and 3 C", "eV": {"r²SCAN": -0.49, "RPBE": -0.55, "PBEsol": -0.47}, "initial-state_part_in_r²SCAN_eV": 1.1, "final-state_part_in_r²SCAN_eV": -1.59}], "in_r²SCAN": {"bader_charge_without_and_with_the_hole_e": [0.5, -0.62], "species'_gain_of_bader_electrons_with_the_hole": 0.59, "correction_for_the_hole's_images_already_included_eV": -0.04}}, {"line": "C 1s", "atom": "C8", "which_is": "C in Ta(NtBu)(NEt2)3, bonded to 3 H and C", "atoms_like_it_with_itself": 8, "bond_lengths_ang": {"H": [1.09, 1.09, 1.09], "C": [1.53]}, "height_over_the_clean_face's_outermost_heavy_atom_ang": 4.8, "doubt": "With a hole in every cell the work function is under 2 eV, so the species probably draws too many electrons. In one such test, putting the holes twice as far apart cut those by 30%, and the line by 0.11 eV. The hole draws much of an electron from the slab, although it lies over 4 Å above the surface. That state may be weak in a spectrum, whose main line would then lie higher.", "binding_energy_eV": {"r²SCAN": 285.58, "RPBE": 285.61, "PBEsol": 285.57}, "shifts": [{"from": "free Ta(NtBu)(NEt2)3's C bonded to 3 H and C (the mean of 6 such atoms, at 290.05 eV in r²SCAN, which lie from 289.90 to 290.23)", "eV": {"r²SCAN": -0.7, "RPBE": -0.73, "PBEsol": -0.64}, "initial-state_part_in_r²SCAN_eV": 0.69, "final-state_part_in_r²SCAN_eV": -1.39}], "in_r²SCAN": {"bader_charge_without_and_with_the_hole_e": [-0.04, -1.11], "species'_gain_of_bader_electrons_with_the_hole": 0.56, "range_of_the_like_atoms'_initial-state_shifts_from_this_one_eV": [-0.28, 0.24], "correction_for_the_hole's_images_already_included_eV": -0.11}}, {"line": "Ti 2p3/2", "atom": "Ti9", "which_is": "surface Ti bonded to H and 8 Si, and to C of the species", "atoms_like_it_with_itself": 1, "bond_lengths_ang": {"H": [2.15], "Si": "2.56 to 2.84", "species C": [2.69]}, "height_over_the_clean_face's_outermost_heavy_atom_ang": 0.0, "binding_energy_eV": {"r²SCAN": 453.74, "RPBE": 453.74, "PBEsol": 453.72}, "shifts": [{"from": "the substrate's own line", "eV": {"r²SCAN": 0.39, "RPBE": 0.35, "PBEsol": 0.36}, "initial-state_part_in_r²SCAN_eV": 0.72, "final-state_part_in_r²SCAN_eV": -0.33}], "in_r²SCAN": {"bader_charge_without_and_with_the_hole_e": [1.24, 0.84], "correction_for_the_hole's_images_already_included_eV": 0.0}}, {"line": "Si 2p3/2", "atom": "Si10", "which_is": "surface Si bonded to 4 Ti and Si, and to Ta of the species", "atoms_like_it_with_itself": 1, "bond_lengths_ang": {"Ti": [2.56, 2.64, 2.68, 3.07], "Si": [2.59], "species Ta": [2.89]}, "height_over_the_clean_face's_outermost_heavy_atom_ang": 0.1, "binding_energy_eV": {"r²SCAN": 98.59, "RPBE": 98.74, "PBEsol": 98.87}, "shifts": [{"from": "the substrate's own line", "eV": {"r²SCAN": -0.39, "RPBE": -0.34, "PBEsol": -0.28}, "initial-state_part_in_r²SCAN_eV": -0.29, "final-state_part_in_r²SCAN_eV": -0.1}], "in_r²SCAN": {"bader_charge_without_and_with_the_hole_e": [-0.81, -1.19], "correction_for_the_hole's_images_already_included_eV": 0.0}}, {"line": "Si 2p3/2", "atom": "Si11", "which_is": "surface Si bonded to Si and 4 Ti, and to Ta of the species", "atoms_like_it_with_itself": 1, "bond_lengths_ang": {"Si": [2.5], "Ti": [2.55, 2.67, 2.73, 2.73], "species Ta": [2.78]}, "height_over_the_clean_face's_outermost_heavy_atom_ang": 0.0, "binding_energy_eV": {"r²SCAN": 98.94, "RPBE": 99.06, "PBEsol": 99.17}, "shifts": [{"from": "the substrate's own line", "eV": {"r²SCAN": -0.03, "RPBE": -0.02, "PBEsol": 0.01}, "initial-state_part_in_r²SCAN_eV": 0.07, "final-state_part_in_r²SCAN_eV": -0.1}], "in_r²SCAN": {"bader_charge_without_and_with_the_hole_e": [-0.74, -1.21], "correction_for_the_hole's_images_already_included_eV": 0.0}}, {"line": "Ti 2p3/2", "atom": "Ti12", "which_is": "surface Ti bonded to 7 Si, and to N of the species", "atoms_like_it_with_itself": 2, "bond_lengths_ang": {"Si": "2.56 to 2.80", "species N": [2.09]}, "height_over_the_clean_face's_outermost_heavy_atom_ang": 0.2, "binding_energy_eV": {"r²SCAN": 454.1, "RPBE": 454.07, "PBEsol": 454.04}, "shifts": [{"from": "the substrate's own line", "eV": {"r²SCAN": 0.75, "RPBE": 0.68, "PBEsol": 0.67}, "initial-state_part_in_r²SCAN_eV": 0.96, "final-state_part_in_r²SCAN_eV": -0.21}], "in_r²SCAN": {"bader_charge_without_and_with_the_hole_e": [1.39, 0.98], "range_of_the_like_atoms'_initial-state_shifts_from_this_one_eV": [0.0, 0.16], "correction_for_the_hole's_images_already_included_eV": 0.0}}], "agreement_of_the_functionals": {"shifts_whose_sign_they_agree_on": 11, "shifts_whose_sign_they_disagree_on": 0, "other_shifts_within_0.1_eV_of_zero_in_one_or_more": 1, "their_mean_span": "0.09 eV, or 12% of the shifts' mean size"}, "clean_face's_top_atoms'_binding_energies_in_r²SCAN_eV": ["Si bonded to 2 Si and 4 Ti, 0.1 Å deep: 99.04", "Ti bonded to 8 Si, 0.1 Å deep: 453.74", "Ti bonded to 10 Si, 2.2 Å deep: 453.35", "Ti bonded to 10 Si, 2.1 Å deep: 453.68", "Si bonded to 2 Si and 5 Ti, 2.2 Å deep: 99.11"], "structure": {"about": "In Å, with z along the outward normal. The atoms with lines are numbered, and the rest of the species and the slab's nearest atoms follow.", "cell_ang": [[12.547, 0.0, 0.0], [-1.763, 12.492, 0.0], [0.0, 0.0, 24.0]], "atoms": ["Ta1 0.00 0.00 0.00", "N2 -1.83 1.55 -0.12", "C3 -2.64 -2.99 0.23", "N4 -0.91 -1.33 0.78", "N5 0.73 0.94 1.65", "C6 -2.93 0.86 0.59", "C7 -1.68 -2.43 1.29", "C8 2.79 2.23 2.42", "Ti9 -2.70 -2.97 -2.46", "Si10 0.93 1.44 -2.33", "Si11 -0.89 -0.93 -2.46", "Ti12 -1.74 1.59 -2.21", "C -0.77 -3.60 1.72", "C -2.50 -1.99 2.51", "H -0.13 -3.91 0.89", "H -1.39 -4.45 2.02", "H -0.14 -3.32 2.57", "H -3.35 -3.70 0.66", "H -2.04 -3.56 -0.50", "H -3.22 -2.18 -0.23", "H -3.29 -1.29 2.22", "H -1.86 -1.50 3.25", "H -2.97 -2.85 2.98", "C 3.00 -3.19 0.95", "C 2.14 -1.94 1.06", "N 2.00 -1.10 -0.16", "C 3.09 -0.11 -0.28", "C 4.47 -0.42 0.29", "H 4.01 -3.00 0.60", "H 2.54 -3.91 0.27", "H 3.07 -3.65 1.94", "H 2.52 -1.29 1.86", "H 1.15 -2.24 1.36", "H 2.77 0.85 0.14", "H 3.23 0.12 -1.34", "H 4.47 -0.60 1.37", "H 5.10 0.46 0.12", "H 4.95 -1.28 -0.19", "C -2.30 4.04 0.52", "C -1.44 2.78 0.62", "C -4.28 1.56 0.73", "H -1.87 4.79 1.20", "H -3.34 3.90 0.80", "H -2.27 4.46 -0.49", "H -1.35 2.51 1.68", "H -0.44 3.06 0.28", "H -3.09 -0.09 0.08", "H -2.57 0.62 1.60", "H -4.59 2.04 -0.20", "H -5.03 0.81 0.99", "H -4.29 2.31 1.52", "C -0.32 1.21 3.92", "C 0.58 0.39 3.00", "C 1.46 2.21 1.66", "H -0.34 0.76 4.92", "H -1.34 1.25 3.54", "H 0.03 2.24 4.04", "H 0.17 -0.61 2.91", "H 1.56 0.29 3.47", "H 1.64 2.51 0.61", "H 0.83 3.01 2.07", "H 3.32 3.15 2.18", "H 2.64 2.20 3.50", "H 3.43 1.39 2.14", "Ti 1.76 -1.52 -2.22", "Si 4.43 1.65 -2.82", "Si -1.29 0.37 -4.56", "Ti -0.43 -2.20 -4.61", "Ti 0.47 2.50 -4.61", "Si -2.22 -4.27 -4.62", "Si -3.38 3.47 -2.79", "Si -3.14 -1.68 -4.64", "Si 1.35 -0.07 -4.39", "Si -3.52 -0.52 -2.59", "Si 4.51 -2.09 -2.63", "Si -1.79 -5.43 -2.55", "Si -0.26 3.77 -2.53", "Ti 2.64 3.44 -2.50", "Si 6.87 2.43 -2.61", "Si -4.54 -4.95 -2.47", "Si -5.41 -2.52 -2.49", "Si 2.68 -4.09 -2.49", "Si -2.10 2.92 -4.65", "Si 0.08 -3.56 -2.49", "Ti 6.33 0.00 -2.59", "Ti 0.94 -6.09 -2.49", "Si 3.04 2.06 -4.66", "Ti -4.94 -3.75 -4.67"]}, "run_times": ["the ground state of a slab in VASP, in PBEsol and then RPBE and then r²SCAN (156 atoms): 5,120 s on 16 vCPUs (AMD EPYC).", "a core hole of a slab in VASP, in PBEsol and then RPBE and then r²SCAN, 12 runs (156 atoms): 3,081 to 10,533 s each on 16 vCPUs (AMD EPYC, Intel Xeon)."]}